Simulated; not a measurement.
{"formula": "C5H6ClN3", "space_group": "P2_1/c", "property": "effective masses", "method": {"name": "r²SCAN+rVV10 without spin–orbit coupling or phonons, as the bare bands' conductivity masses, averaged over each edge's carriers at 300 K", "program": "The DFT code and BoltzTraP2 26.3.1"}, "notes": ["A carrier's mass is the harmonic mean over directions.", "The distance to the next band is the least at one k-point, among the states within 0.1 eV of the edge.", "A density-of-states mass gives the effective density of states at 300 K, and can lie under the conductivity mass where a band isn't parabolic.", "Values are capped at 50 mₑ. A heavier mass is only rough, and the interpolation's noise can make it far too light.", "Coordinates of k are in the reciprocal axes of the conventional cell.", "The remaining notes are on the crystal's structure and ground state.", "In a crystal of molecules, the gap in r²SCAN+rVV10 was typically 35 to 45% narrower than by G₀W₀ in our tests."], "caution": "Some of these results are doubtful; see the notes after them.", "structure": {"cell": {"a": 11.508, "b": 3.751, "c": 13.732, "beta": 104.25}, "sites": [["C", "4e", 0.11, 0.0986, 0.1152], ["C", "4e", 0.1296, 0.561, 0.7097], ["C", "4e", 0.2039, 0.1193, 0.0701], ["C", "4e", 0.2429, 0.6917, 0.7525], ["C", "4e", 0.3179, 0.5161, 0.6192], ["H", "4e", 0.0231, 0.206, 0.0776], ["H", "4e", 0.0581, 0.5852, 0.7477], ["H", "4e", 0.262, 0.676, 0.325], ["H", "4e", 0.4006, 0.0824, 0.0034], ["H", "4e", 0.4417, 0.0506, 0.8124], ["H", "4e", 0.4951, 0.0806, 0.3701], ["N", "4e", 0.335, 0.6722, 0.7093], ["N", "4e", 0.4131, 0.0183, 0.0774], ["N", "4e", 0.4775, 0.158, 0.8817], ["Cl", "4e", 0.1842, 0.1941, 0.4515]], "relaxed_in": "r²SCAN+rVV10", "starting_structure": "a measured one from the Crystallography Open Database"}, "values": {"electron_mass_mₑ": 5.8, "electron_masses_by_direction_mₑ": {"along b": 2.9, "at 5° from c": 7.5, "at 5° from the normal to the bc plane": 27}, "electron_density_of_states_mass_mₑ": 4.4, "effective_density_of_conduction_states_at_300_K_per_cm3": 2.3e+20, "conduction_bottom_at": "zone-boundary point k = (0.5, 0, 0)", "distance_to_the_next_conduction_band_eV": 0.0, "hole_mass_mₑ": 30, "hole_masses_by_direction_mₑ": {"at 13° from a": 19, "along b": 34, "at 13° from the normal to the ab plane": "over 50"}, "hole_density_of_states_mass_mₑ": 16, "effective_density_of_valence_states_at_300_K_per_cm3": 1.7e+21, "valence_top_at": "near k = (0.25, 0.02, 0.33)", "distance_to_the_next_valence_band_eV": 0.0}, "ground_state": {"method": "r²SCAN+rVV10", "program": "dft", "energy_above_hull_meV_per_atom": 318, "magnetic_order": "none"}, "notes_on_the_results": {"notes": ["Holes, whose edge lies at a point near k = (0.25, 0.02, 0.33): 19.3 mₑ at 13° from a, 33.8 along b and 58 at 13° from the normal to the ab plane, with a harmonic mean of 30.4. Their density-of-states mass, with all bands and valleys, is 16.5 mₑ. At the edge's own wavevector, the next band lies 0.06 eV lower. Among the states within 0.1 eV of the edge, that vertical distance falls to zero.", "A check of the slopes at some points suggests that the interpolation makes the holes about 8% too heavy.", "The remaining notes are on the crystal's structure and ground state.", "Its volume ends 7% smaller than in the measured structure from which it began. The calculation leaves out thermal and zero-point expansion.", "Another structure of this formula, in space group P2_1/c too, made of separate C₅H₆N₃Cl molecules whose atoms are bonded differently, lies 101 meV per atom below the crystal."], "on_the_method": {"known_error": "We have no test on crystals of molecules or on bands as narrow as its electrons' and holes', whose masses depend strongly on the functional, and whose real carriers often hop as small polarons."}}, "run_times": {"this_property": ["r²SCAN+rVV10 single point with band energies, 6 runs (60 atoms, 18 k-points): from 9 s (bands at 1 k-point) to 75 s (bands at 320 k-points) on 16 vCPUs (Intel Xeon), summing to 3.4 min.", "BoltzTraP2, band interpolation and Boltzmann transport (60 atoms, 8 bands, 129 irreducible k-points): 4 s on 4 vCPUs (AMD EPYC).", "Together these used 55 vCPU-minutes."]}}